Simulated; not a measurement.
{"material": "amorphous SiO₂/largely crystalline HfO₂ with an oxide layer of 50% Sc and 50% V", "family": "dipole layers between amorphous silica and largely crystalline hafnia", "design": {"dopant": "Sc", "codopant": "V", "share": 50}, "added_cations_1e14_per_cm2": {"Sc": 3.63, "V": 3.63}, "method": "Learned potentials made this structure. NEP89 quenched the two films, and PET-MAD relaxed them, and then, with every mass set to 25 u, melted the middle of the stack at 5000 K, held it at 3200 K for 4.5 ps, cooled it to 1400 K in 9 ps and then to 100 K, and relaxed it. r²SCAN at 500 eV (PAW, Γ point, dipole correction) then relaxed it for up to 12 steps, towards 0.12 eV/Å. Atoms tagged 0 stayed where the potentials put them, and those tagged 2 moved as one body. The undoped stacks' and crystalline oxides' values were calculated beforehand in the DFT code, with the same PAW files. A threshold shift is the vacuum step of a blank, which is the same stack with a layer of HfO₂, less this stack's.", "check_against_measurements": "This method missed its check: for six elements, differences between mean shifts were 0.32 V off, where 0.25 was allowed and predicting no change gives 0.44. That supports a large change's direction, and not its size. The other quantities are unchecked. Measured with Sc alone, in other stacks: −0.05 V for a whole film of its oxide, with fixed charge taken out (Adachi et al., ECS Transactions 11(4), 157, 2007). No measured shift was compared for V.", "limits": "There is no silicon channel, gate metal or fixed charge, and the layer was put at the interface by hand. The potentials have no explicit long-range electrostatics. PET-MAD's energies favour large dipoles more than r²SCAN's do, so it probably exaggerates differences between layers. The slab's free faces can set its gap. The melt's height is fixed by an assumed volume for each oxide, which the added thickness mostly repeats.", "note": "This is one small glass. Its step scatters from glass to glass by 0.6 to 1.2 V, depending on the layer, so only the mean of many is a prediction. A state's shares are as the DFT code divides it among the atoms, and another division would give other shares.", "zero_of_the_shifts": "The blank only adds HfO₂ to HfO₂, which should shift nothing, yet its vacuum step lies 0.26 ± 0.05 V from that of the stack with no layer, for an unknown cause. So the zero of these shifts is unsure by about that much, and those from the blank were mostly more negative than the measured ones. This layer's mean shift is negative from the blank and positive from the stack with no layer, so the calculation doesn't show which way it moves a threshold.", "threshold_shift_of_all_cells_V": {"mean": -0.174, "standard_error": 0.071, "cells": 126, "mean_from_the_stack_with_no_layer": 0.092}, "r2SCAN": {"vacuum_step_hafnia_less_silica_eV": -0.589, "slab_gap_eV": 1.836, "highest_filled_state_shares": {"Si": 0.0, "O": 0.95, "Hf": 0.05, "Sc": 0.0, "V": 0.0}, "lowest_empty_state_shares": {"Si": 0.0, "O": 0.26, "Hf": 0.01, "Sc": 0.04, "V": 0.69}, "threshold_shift_V": -0.938, "largest_force_left_eV_per_angstrom": 0.066, "dopants": {"Sc": {"effective_coordination_number": 4.4, "oxygen_bond_angstrom": 2.04, "share_of_its_oxygens_on_Si": 0.62, "share_of_its_oxygens_on_Hf": 0.31}, "V": {"effective_coordination_number": 4.04, "oxygen_bond_angstrom": 1.728, "share_of_its_oxygens_on_Si": 0.06, "share_of_its_oxygens_on_Hf": 0.62}}, "Si_O_Si_bridges": 39, "oxygens_on_one_Si": 18, "O_O_bonds": 0}, "structure_from_the_learned_potentials": {"cell_angstrom": [10.5, 10.5, 30.0], "elements": "Si Si O O Si O Si O Si Si O O O O O O Si O O Si O O Si O O O O O Si O O O O Si O O Si Si O O Si O Si Si O O Si Si O O O O O O Si O O O O O O O Si O O Si O Si Si O O Si O O O Hf Hf O Hf Hf O Hf Hf O O O O O O Hf O O O O O O O O O Hf Hf O O O Hf Hf O O O Hf O O O O Hf O Hf O O Hf Hf O Hf Hf Hf Hf O O O O O Hf O Hf O O O O O Hf O O O Hf Sc V V Sc Sc O O O O O V O O O O O O O O O Sc O V O", "tags": "101011110001111000100001101100000001100111100011101010011100011000010001112212221112122122111221222121121112122221211122121121211122221121211122111111111111111111111111", "positions_angstrom": [[3.465, 3.995, 14.527], [3.743, 7.962, 6.461], [0.659, 1.066, 18.572], [6.683, 7.696, 8.356], [9.477, 6.018, 17.126], [1.264, 7.79, 9.82], [8.997, 8.247, 12.422], [2.726, 5.62, 9.54], [7.82, 4.75, 7.514], [2.595, 2.684, 7.79], [5.491, 1.182, 6.627], [2.757, 2.4, 17.559], [4.974, 8.893, 12.472], [9.914, 10.438, 15.739], [6.306, 9.699, 10.321], [7.615, 5.301, 9.032], [2.109, 6.927, 8.77], [10.08, 1.79, 8.626], [6.157, 7.02, 10.734], [6.416, 6.373, 9.24], [4.412, 10.348, 8.589], [3.906, 3.559, 8.109], [4.159, 0.345, 7.053], [5.382, 0.249, 14.466], [7.377, 8.602, 12.486], [9.396, 4.462, 7.35], [6.686, 4.545, 12.319], [4.33, 0.84, 10.919], [6.806, 7.455, 6.744], [1.114, 6.364, 7.638], [6.284, 1.548, 9.124], [2.072, 2.208, 9.226], [2.573, 7.153, 5.609], [4.028, 4.717, 9.23], [5.128, 5.672, 8.577], [1.856, 3.982, 14.654], [10.48, 8.769, 9.658], [6.64, 1.864, 7.558], [7.368, 5.939, 6.488], [3.963, 4.291, 13.017], [0.364, 3.944, 15.332], [9.525, 8.545, 10.942], [1.161, 2.461, 17.894], [9.496, 8.738, 6.816], [3.752, 9.564, 6.161], [1.523, 3.654, 7.117], [8.841, 10.339, 14.52], [0.695, 1.417, 9.725], [4.682, 4.049, 10.583], [0.493, 5.216, 5.421], [9.132, 6.746, 12.93], [6.892, 3.44, 7.281], [4.064, 5.251, 15.392], [9.544, 8.254, 8.377], [1.056, 6.641, 6.046], [0.646, 10.262, 9.673], [4.232, 2.671, 15.118], [0.197, 1.967, 11.151], [3.296, 7.754, 8.025], [2.926, 1.389, 6.9], [8.011, 1.134, 7.161], [0.906, 3.834, 18.819], [5.242, 3.804, 12.09], [10.473, 7.84, 5.864], [5.292, 7.533, 6.128], [9.605, 1.288, 7.132], [10.063, 10.273, 6.751], [5.337, 0.401, 9.772], [0.107, 3.94, 6.413], [7.954, 8.522, 6.274], [10.096, 2.412, 6.024], [6.14, 8.514, 11.386], [2.706, 0.883, 20.112], [8.606, 9.298, 20.653], [1.916, 4.02, 22.762], [8.635, 0.518, 24.144], [9.011, 9.262, 17.104], [4.634, 7.524, 22.569], [3.389, 0.521, 24.154], [6.05, 2.27, 23.043], [8.198, 5.155, 17.439], [6.317, 2.055, 14.668], [6.624, 2.243, 18.971], [9.886, 4.023, 22.558], [1.544, 8.732, 15.346], [9.885, 0.521, 22.562], [4.685, 2.274, 24.52], [6.023, 9.323, 20.887], [4.634, 0.524, 22.566], [0.802, 5.771, 23.044], [3.351, 5.686, 19.892], [4.323, 8.265, 15.464], [7.662, 9.499, 15.261], [9.883, 7.522, 22.559], [1.915, 7.522, 22.764], [10.241, 9.237, 18.65], [9.933, 2.273, 24.518], [7.493, 9.272, 24.568], [7.492, 5.766, 24.573], [9.783, 0.534, 20.278], [6.049, 9.271, 23.046], [8.09, 4.041, 19.871], [6.515, 6.675, 14.457], [2.242, 2.271, 24.579], [9.95, 4.031, 20.42], [1.93, 9.76, 19.271], [3.648, 9.045, 20.145], [2.243, 9.271, 24.578], [0.672, 9.477, 20.938], [3.387, 7.521, 24.156], [7.164, 0.52, 22.752], [4.635, 4.028, 22.568], [1.914, 0.521, 22.766], [5.077, 0.864, 18.592], [0.802, 2.27, 23.047], [5.921, 1.959, 20.807], [6.816, 5.486, 19.018], [5.962, 5.855, 20.94], [9.934, 9.267, 24.518], [8.638, 7.517, 24.145], [4.137, 1.254, 16.809], [7.491, 2.268, 24.567], [4.523, 0.414, 20.498], [4.444, 7.162, 20.521], [0.801, 9.27, 23.047], [10.131, 7.704, 20.282], [7.165, 4.021, 22.753], [0.42, 5.769, 20.87], [6.167, 1.807, 16.619], [5.836, 7.49, 19.101], [7.161, 7.518, 22.76], [3.387, 4.02, 24.155], [9.933, 5.768, 24.515], [8.638, 4.018, 24.143], [0.14, 2.254, 20.943], [2.589, 6.846, 17.133], [4.684, 5.771, 24.53], [7.364, 9.44, 18.259], [2.241, 5.771, 24.575], [1.812, 5.86, 18.751], [9.127, 7.458, 16.473], [8.21, 7.104, 19.698], [4.686, 9.273, 24.524], [6.047, 5.768, 23.051], [5.97, 8.759, 14.353], [1.526, 10.425, 14.455], [5.779, 5.546, 15.575], [9.866, 2.228, 12.861], [4.22, 0.373, 12.741], [2.702, 0.611, 15.381], [8.416, 1.341, 19.168], [3.054, 9.701, 17.454], [10.275, 6.285, 18.519], [1.587, 7.68, 19.502], [7.188, 8.61, 19.732], [0.368, 2.773, 16.47], [6.732, 4.141, 15.053], [5.757, 3.923, 18.54], [9.6, 9.465, 13.361], [5.512, 2.297, 12.728], [2.353, 10.084, 13.051], [0.07, 5.334, 16.113], [9.73, 3.862, 14.107], [8.23, 1.265, 13.944], [7.949, 5.314, 13.589], [0.595, 1.295, 13.935], [2.89, 8.327, 16.338], [5.91, 6.148, 17.063]]}, "structure_after_r2SCAN": {"cell_angstrom": [10.5, 10.5, 30.0], "elements": "Si Si O O Si O Si O Si Si O O O O O O Si O O Si O O Si O O O O O Si O O O O Si O O Si Si O O Si O Si Si O O Si Si O O O O O O Si O O O O O O O Si O O Si O Si Si O O Si O O O Hf Hf O Hf Hf O Hf Hf O O O O O O Hf O O O O O O O O O Hf Hf O O O Hf Hf O O O Hf O O O O Hf O Hf O O Hf Hf O Hf Hf Hf Hf O O O O O Hf O Hf O O O O O Hf O O O Hf Sc V V Sc Sc O O O O O V O O O O O O O O O Sc O V O", "tags": "101011110001111000100001101100000001100111100011101010011100011000010001112212221112122122111221222121121112122221211122121121211122221121211122111111111111111111111111", "positions_angstrom": [[3.532, 3.999, 14.533], [3.743, 7.962, 6.461], [0.727, 1.078, 18.557], [6.683, 7.696, 8.356], [9.561, 6.034, 17.117], [1.27, 7.796, 9.813], [9.027, 8.26, 12.413], [2.727, 5.621, 9.539], [7.82, 4.75, 7.514], [2.595, 2.684, 7.79], [5.491, 1.182, 6.627], [2.82, 2.389, 17.518], [5.01, 8.908, 12.48], [10.008, 10.453, 15.707], [6.312, 9.698, 10.307], [7.615, 5.301, 9.032], [2.109, 6.927, 8.77], [10.08, 1.79, 8.626], [6.169, 7.028, 10.734], [6.416, 6.373, 9.24], [4.412, 10.348, 8.589], [3.906, 3.559, 8.109], [4.159, 0.345, 7.053], [5.434, 0.258, 14.456], [7.41, 8.628, 12.467], [9.396, 4.462, 7.35], [6.735, 4.534, 12.287], [4.347, 0.84, 10.927], [6.806, 7.455, 6.744], [1.114, 6.364, 7.638], [6.284, 1.548, 9.124], [2.072, 2.208, 9.226], [2.573, 7.153, 5.609], [4.028, 4.717, 9.23], [5.128, 5.672, 8.577], [1.922, 3.979, 14.644], [10.487, 8.774, 9.651], [6.64, 1.864, 7.558], [7.368, 5.939, 6.488], [4.031, 4.318, 13.026], [0.433, 3.958, 15.333], [9.528, 8.546, 10.923], [1.23, 2.472, 17.877], [9.496, 8.738, 6.816], [3.752, 9.564, 6.161], [1.523, 3.654, 7.117], [8.918, 10.357, 14.503], [0.699, 1.414, 9.722], [4.69, 4.051, 10.58], [0.493, 5.216, 5.421], [9.146, 6.761, 12.92], [6.892, 3.44, 7.281], [4.128, 5.242, 15.421], [9.544, 8.254, 8.377], [1.056, 6.641, 6.046], [0.651, 10.263, 9.659], [4.298, 2.668, 15.096], [0.211, 1.97, 11.141], [3.296, 7.754, 8.025], [2.926, 1.389, 6.9], [8.011, 1.134, 7.161], [0.98, 3.841, 18.797], [5.282, 3.805, 12.08], [10.473, 7.84, 5.864], [5.292, 7.533, 6.128], [9.605, 1.288, 7.132], [10.063, 10.273, 6.751], [5.339, 0.399, 9.774], [0.107, 3.94, 6.413], [7.954, 8.522, 6.274], [10.096, 2.412, 6.024], [6.16, 8.524, 11.388], [2.767, 0.887, 20.11], [8.676, 9.304, 20.63], [1.976, 4.034, 22.746], [8.696, 0.532, 24.128], [9.09, 9.283, 17.095], [4.694, 7.538, 22.552], [3.449, 0.535, 24.137], [6.11, 2.284, 23.027], [8.267, 5.181, 17.392], [6.385, 2.066, 14.653], [6.687, 2.269, 18.965], [9.947, 4.037, 22.542], [1.613, 8.748, 15.29], [9.946, 0.536, 22.546], [4.745, 2.288, 24.504], [6.09, 9.338, 20.864], [4.695, 0.538, 22.55], [0.863, 5.785, 23.028], [3.452, 5.736, 19.815], [4.395, 8.267, 15.43], [7.736, 9.523, 15.242], [9.944, 7.536, 22.542], [1.975, 7.537, 22.747], [10.312, 9.246, 18.621], [9.993, 2.287, 24.502], [7.553, 9.286, 24.551], [7.553, 5.78, 24.556], [9.847, 0.556, 20.272], [6.11, 9.285, 23.03], [8.168, 4.067, 19.845], [6.566, 6.678, 14.432], [2.303, 2.285, 24.563], [10.028, 4.046, 20.407], [1.999, 9.77, 19.256], [3.729, 9.058, 20.078], [2.304, 9.285, 24.562], [0.742, 9.499, 20.912], [3.448, 7.535, 24.139], [7.225, 0.534, 22.736], [4.695, 4.042, 22.552], [1.975, 0.535, 22.749], [5.133, 0.897, 18.576], [0.862, 2.284, 23.031], [5.986, 1.982, 20.788], [6.892, 5.5, 19.003], [6.036, 5.872, 20.914], [9.994, 9.281, 24.502], [8.699, 7.531, 24.128], [4.203, 1.241, 16.787], [7.552, 2.282, 24.551], [4.586, 0.431, 20.48], [4.533, 7.192, 20.503], [0.862, 9.284, 23.03], [10.195, 7.706, 20.271], [7.225, 4.035, 22.737], [0.508, 5.775, 20.855], [6.233, 1.802, 16.586], [5.916, 7.513, 19.077], [7.222, 7.533, 22.744], [3.448, 4.035, 24.138], [9.994, 5.782, 24.499], [8.698, 4.032, 24.127], [0.203, 2.273, 20.924], [2.641, 6.903, 17.111], [4.745, 5.786, 24.514], [7.435, 9.463, 18.232], [2.302, 5.785, 24.558], [1.881, 5.886, 18.732], [9.222, 7.482, 16.467], [8.274, 7.123, 19.694], [4.747, 9.287, 24.508], [6.108, 5.782, 23.035], [6.04, 8.78, 14.341], [1.56, 10.43, 14.408], [5.842, 5.563, 15.58], [9.89, 2.265, 12.854], [4.241, 0.385, 12.76], [2.75, 0.638, 15.301], [8.483, 1.362, 19.162], [3.12, 9.738, 17.4], [10.335, 6.295, 18.52], [1.641, 7.69, 19.49], [7.26, 8.634, 19.711], [0.422, 2.777, 16.458], [6.792, 4.153, 15.037], [5.833, 3.95, 18.495], [9.651, 9.466, 13.342], [5.551, 2.299, 12.712], [2.365, 10.076, 12.996], [0.179, 5.349, 16.126], [9.79, 3.884, 14.124], [8.29, 1.275, 13.924], [7.978, 5.316, 13.577], [0.608, 1.297, 13.891], [2.958, 8.359, 16.295], [5.983, 6.194, 17.048]]}, "run_times": ["melt and quench of 2 cells with the learned potential PET-MAD, 64 runs (168 atoms): 1,994 to 5,073 s each on 4 vCPUs (AMD EPYC, Intel Xeon).", "r²SCAN relaxation, 128 runs (168 atoms): 128 to 999 s each on 16 vCPUs (AMD EPYC, Intel Xeon).", "HSE06 single point, 4 runs (168 atoms): 721 to 1,553 s each on 16 vCPUs (AMD EPYC, Intel Xeon)."]}